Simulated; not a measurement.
{"formula": "Nb3Te5", "space_group": "P1", "property": "relaxed structure and formation energy", "method": {"name": "r²SCAN+rVV10", "program": "dft", "known_error": "On compounds with a large volume per atom in our tests, it missed measured formation enthalpies by 0.06 eV per atom and volumes by 1.7% on average. Its competing phases and elements may have used any of our builds. Put on one zero, their energies agreed within 0.13 meV per atom in nine of ten, but about one magnetic run in fifty ended in another state."}, "notes": ["A learned potential took the relaxation's first steps, and DFT finished it. No distortion of lower symmetry was looked for, except any that an order of spins or orbitals brings, so the crystal may be unstable against one.", "The values with spin–orbit coupling rest on a further run, with no atom moved and the spins started along c. All the others leave it out.", "The hull is built from a list of measured and predicted phases of these elements, in the same method. Most of those were relaxed by a learned potential and then loosely by DFT, which in a few left the potential's cell as it was.", "In our tests the cohesive energies of 22 transition metals missed by 0.4 eV per atom on average, and a compound carries its elements' errors in proportion.", "A label such as Nb1 counts that element's sites, in the structure's order.", "The formation energy is relative to bcc Nb and trigonal Te."], "caution": "Some of these results are doubtful; see the notes after them.", "values": {"formation_energy_eV_per_atom": -0.507, "energy_above_hull_meV_per_atom": 46, "cohesive_energy_eV_per_atom": 4.61, "band_gap_eV": 0.0, "states_at_fermi_level_per_eV_per_atom": 0.21, "unenhanced_sommerfeld_coefficient_mJ_per_K2_per_mol_of_atoms": 0.49, "density_g_per_cm3": 7.46, "volume_Å3_per_atom": 25.51, "magnetic_order": "antiferromagnetic", "kind_of_order_is_decided_in_this_method": true, "net_moment_μB_per_formula_unit": 0.0, "formation_energy_with_spin_orbit_eV_per_atom": -0.5, "band_gap_with_spin_orbit_eV": 0.0, "states_at_fermi_level_with_spin_orbit_per_eV_per_atom": 0.25, "dimensions_of_bonding": 3, "is_polar": true, "nearest_neighbours_Å": {"Nb–Te": 2.7}, "neighbours": {"Nb1": "6 Te at 2.76 to 2.85 Å and 1 Nb at 3.45 Å [NbTe₆ trigonal prism]", "Nb2": "6 Te at 2.70 to 2.84 Å and 1 Nb at 3.45 Å [NbTe₆ octahedron, angles 86 to 96°]", "Nb3, Nb4 and Nb6": "6 Te at 2.72 to 2.84 Å [NbTe₆ trigonal prism]", "Nb5": "6 Te at 2.73 to 2.82 Å [NbTe₆ trigonal prism]", "Te1, Te5 and Te9": "4 Nb at 2.70 to 2.84 Å", "Te2, Te4 and Te8": "4 Nb at 2.78 to 2.85 Å", "Te3, Te6, Te7 and Te10": "3 Nb at 2.77 to 2.84 Å"}, "lowest_mixture_of_other_formulas": [{"formula": "NbTe2", "space_group": "C2/m", "share_of_atoms": 0.562, "formation_energy_eV_per_atom": -0.547, "structure_is_from": "the Materials Project"}, {"formula": "Nb3Te4", "space_group": "P6_3/m", "share_of_atoms": 0.438, "formation_energy_eV_per_atom": -0.561, "structure_is_from": "the Materials Project"}], "energy_above_that_mixture_meV_per_atom": 46}, "structure": {"cell": {"a": 6.515, "b": 7.964, "c": 8.819, "alpha": 107.95, "beta": 97.16, "gamma": 105.7}, "sites": [["Nb", "1a", 0, 0, 0], ["Nb", "1a", 0.0754, 0.3041, 0.7901], ["Nb", "1a", 0.196, 0.3879, 0.4086], ["Nb", "1a", 0.4077, 0.7843, 0.8021], ["Nb", "1a", 0.6023, 0.1874, 0.1958], ["Nb", "1a", 0.8089, 0.5806, 0.5998], ["Te", "1a", 0.0375, 0.6484, 0.9202], ["Te", "1a", 0.1075, 0.9411, 0.689], ["Te", "1a", 0.2314, 0.0307, 0.3035], ["Te", "1a", 0.3094, 0.3582, 0.1041], ["Te", "1a", 0.4586, 0.4277, 0.7085], ["Te", "1a", 0.5075, 0.7443, 0.4968], ["Te", "1a", 0.6367, 0.83, 0.1066], ["Te", "1a", 0.6937, 0.1499, 0.8901], ["Te", "1a", 0.8157, 0.2088, 0.491], ["Te", "1a", 0.9069, 0.5485, 0.2943]], "relaxed_in": "r²SCAN+rVV10", "before_relaxation": {"source": "a guess, made by putting other elements into another crystal's structure, and relaxing or resizing it with learned potentials", "space_group": "P1", "cell": {"a": 6.536, "b": 8.095, "c": 8.95, "alpha": 108.78, "beta": 97.18, "gamma": 105.41}, "sites": [["Nb", "1a", 0, 0, 0], ["Nb", "1a", 0.0653, 0.2991, 0.7971], ["Nb", "1a", 0.1908, 0.3921, 0.4116], ["Nb", "1a", 0.3987, 0.7849, 0.8005], ["Nb", "1a", 0.601, 0.1922, 0.2004], ["Nb", "1a", 0.8079, 0.5801, 0.6045], ["Te", "1a", 0.0365, 0.6482, 0.9198], ["Te", "1a", 0.1011, 0.9402, 0.693], ["Te", "1a", 0.2317, 0.0382, 0.3042], ["Te", "1a", 0.3017, 0.3556, 0.1079], ["Te", "1a", 0.4454, 0.4316, 0.71], ["Te", "1a", 0.5061, 0.74, 0.5011], ["Te", "1a", 0.635, 0.8368, 0.1042], ["Te", "1a", 0.69, 0.1463, 0.8949], ["Te", "1a", 0.8158, 0.2144, 0.4956], ["Te", "1a", 0.9006, 0.549, 0.3017]]}}, "notes_on_the_results": {"notes": ["The states at the Fermi level are averaged over about 0.1 eV. Its bands overlap so little that this average may be what gives it most of them, so they and the Sommerfeld coefficient are only rough.", "Through its 6 Te, each Nb shares a face with 0 to 1 Nb, edges with 3 to 7 Nb, and corners with 1 to 9 Nb (Nb–Te–Nb 130 to 170°).", "Another structure of this formula, one built by analogy with a form of Nb₃S₅, in space group P1 too, lies 1 meV per atom below the crystal, which counts as a tie, and has nearly the same volume.", "The relaxed crystal is itself among the listed phases, one built by analogy with a form of Nb₃S₅.", "DFT often gives a metal weak moments that the real one lacks, so this one's may not be real.", "Any gap is under 0.05 eV, as the valence and conduction bands touch or nearly do.", "With spin–orbit coupling it has no gap, as the valence and conduction bands overlap by at least 0.07 eV. Without it there is none, as they overlap by at least 0.02 eV. The two overlaps come from different k-points, so a change in them needn't all be the coupling's."]}, "run_times": {"relaxation_and_ground_state": ["The learned potential PET-MAD, first guess at the structure, which DFT may not use (16 atoms): 12 s on 4 vCPUs (Intel Xeon).", "r²SCAN+rVV10 single point, 16 runs: from 23 s (16 atoms, 96 k-points, spin-polarised, light settings) to 4.8 min (32 atoms, 48 k-points, spin-polarised, light settings) on 16 vCPUs, summing to 31 min.", "r²SCAN+rVV10 relaxation (16 atoms, 120 k-points, spin-polarised, 6 steps): 4.6 min on 16 vCPUs (Intel Xeon).", "r²SCAN+rVV10 single point (32 atoms, 48 k-points, spin-polarised, light settings): 8.1 min on 16 vCPUs (Intel Xeon).", "r²SCAN+rVV10 single point with band energies, 3 runs (32 atoms, 120 k-points, spin-polarised): from 3.2 min (bands at 30 k-points) to 17 min (bands at 186 k-points) on 16 vCPUs (Intel Xeon), summing to 26 min.", "r²SCAN+rVV10 single point with density of states (32 atoms, 30 k-points, 240-point k-mesh for the density of states, spin-polarised): 27 min on 16 vCPUs (Intel Xeon).", "r²SCAN+rVV10+SOC single point with density of states (32 atoms, 30 k-points, 240-point k-mesh for the density of states): 13 min on 16 vCPUs (Intel Xeon).", "r²SCAN+rVV10+SOC single point with band energies (32 atoms, 30 k-points, bands at 13 k-points): 7.1 min on 16 vCPUs (Intel Xeon).", "Together these used 31 vCPU-hours."]}}